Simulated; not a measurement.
{"formula": "Sm2SnS5", "space_group": "Pbam", "property": "relaxed structure and formation energy", "method": {"name": "r²SCAN", "program": "our DFT code", "known_error": "On compounds of trivalent lanthanides with 4f in the core in our tests, it missed measured volumes by 1.5% and five formation enthalpies by 0.1 eV per atom on average. Its competing phases and elements may have used any of our builds. Put on one zero, their energies agreed within 0.13 meV per atom in nine of ten, but about one magnetic run in fifty ended in another state."}, "notes": ["A learned potential took the relaxation's first steps, and DFT finished it. No distortion of lower symmetry was looked for, except any that an order of spins or orbitals brings, so the crystal may be unstable against one.", "The values with spin–orbit coupling rest on a further run, with no atom moved. All the others leave it out.", "The hull is built from a list of measured and predicted phases of these elements, in the same method. Most of those were relaxed by a learned potential and then loosely by DFT, which in a few left the potential's cell as it was.", "A label such as S1 counts that element's sites, in the structure's order.", "The formation energy is relative to rhombohedral Sm, grey Sn and orthorhombic S₈.", "Our list of phases has no other structure of this formula, so none was compared.", "Sm is calculated as trivalent, with its 4f electrons held in the core, so their moment and levels are left out. Its PAW file is pslibrary's, regenerated with an added f projector that was set by agreement with VASP.", "Holding 4f in the core leaves false steps in formation energy from one lanthanide to the next. The energy above the hull mostly cancels these steps. A frozen 4f shell overstates the lanthanides' contraction. In our r²SCAN tests against measured cells, insulators' volumes were typically 2% too large with Pr or Nd and 1 to 2% too small with Dy to Tm, against 0.5% too large with Y, La or Lu. Sm's empty 4f level may really lie below the conduction band, and narrow the gap.", "Its values with spin–orbit coupling are our DFT code's without it, plus the changes that VASP finds in r²SCAN, since our DFT code can't add it with our PAW files that hold 4f electrons in the core."], "caution": "Some of these results are doubtful; see the notes after them.", "values": {"formation_energy_eV_per_atom": -1.694, "energy_above_hull_meV_per_atom": 0, "band_gap_eV": 0.3, "gap_is_direct": false, "least_direct_gap_eV": 0.36, "density_g_per_cm3": 5.57, "volume_Å3_per_atom": 21.61, "magnetic_order_without_4f_moments": "none", "formation_energy_with_spin_orbit_eV_per_atom": -1.687, "band_gap_with_spin_orbit_eV": 0.29, "least_direct_gap_with_spin_orbit_eV": 0.34, "dimensions_of_bonding": 3, "is_polar": false, "nearest_neighbours_Å": {"Sn–S": 2.57, "Sm–S": 2.78}, "neighbours": {"Sm": "8 S at 2.78 to 3.01 Å [1 more S at 3.79 Å]", "Sn": "6 S (4 at 2.57 and 2 at 2.59 Å) [SnS₆ octahedron, angles 83 to 97°]", "S1": "4 Sm at 2.78 Å", "S2": "2 Sn at 2.57 Å (97° apart) and 2 Sm at 2.89 and 3.00 Å", "S3": "1 Sn at 2.59 Å and 4 Sm (2 at 2.94 and 2 at 3.01 Å)"}, "shortest_distances_of_other_pairs_Å": {"Sm–Sm": 3.87, "Sn–Sn": 3.87}, "lowest_mixture_of_other_formulas": [{"formula": "Sm2S3", "space_group": "Pnma", "share_of_atoms": 0.625, "formation_energy_eV_per_atom": -2.403, "structure_is_from": "the Materials Project"}, {"formula": "SnS2", "space_group": "P-3m1", "share_of_atoms": 0.375, "formation_energy_eV_per_atom": -0.492, "structure_is_from": "the Materials Project"}], "energy_above_that_mixture_meV_per_atom": -8}, "structure": {"cell": {"a": 7.835, "b": 11.414, "c": 3.867}, "sites": [["Sm", "4g", 0.0356, 0.327, 0], ["Sn", "2b", 0, 0, 0.5], ["S", "2d", 0, 0.5, 0.5], ["S", "4g", 0.1711, 0.0912, 0], ["S", "4h", 0.1709, 0.8057, 0.5]], "relaxed_in": "r²SCAN", "before_relaxation": {"source": "a calculated one from the Materials Project", "space_group": "Pbam", "cell": {"a": 7.838, "b": 11.421, "c": 3.867}, "sites": [["Sm", "4g", 0.0349, 0.327, 0], ["Sn", "2b", 0, 0, 0.5], ["S", "2d", 0, 0.5, 0.5], ["S", "4g", 0.1705, 0.0914, 0], ["S", "4h", 0.1712, 0.806, 0.5]]}}, "notes_on_the_results": {"notes": ["With a gap as narrow as this crystal's, r²SCAN can put the wrong valley lowest, as it does in Ge.", "Through its 8 S, Sm shares faces with 4 Sm, edges with 1 Sm and 2 Sn, and corners with 6 Sm and 4 Sn. Through its 6 S, Sn shares edges with 4 Sm and 2 Sn, and corners with 8 Sm.", "The relaxed crystal is itself among the listed phases, one from the Materials Project, and the Materials Project or the COD lists a sample in its space group.", "No moments survive from a start with parallel spins.", "The band gap is indirect, from a point near k = (0, 0, 0.12) to Γ. At their nearest, the two edges' k-points lie 0.20 Å⁻¹ apart. The least direct gap lies at Γ. Here k is in the reciprocal axes of the conventional cell.", "In VASP's r²SCAN, the gap with spin–orbit coupling is 0.29 eV, against 0.29 eV without it. Spin–orbit coupling changes the gap by at most a third, and on average narrows the direct gaps by under a third of the least one, so the bands are taken not to be inverted by it. Its band edges weren't searched for again with spin–orbit coupling, so its gap with that may be too wide.", "In r²SCAN, a gap as narrow as this crystal's is often half the real one, or less."]}, "run_times": {"relaxation_and_ground_state": ["Our DFT code, r²SCAN single point, 5 runs (16 atoms): from 10 s (40 k-points, light settings) to 21 s (128 k-points) on 4 vCPUs (AMD EPYC), summing to 76 s.", "Our DFT code, r²SCAN relaxation (16 atoms, 60 k-points, 6 steps): 10 s on 16 vCPUs (AMD EPYC).", "Our DFT code, r²SCAN single point with band energies (16 atoms, 72 k-points, bands at 102 k-points): 10 s on 16 vCPUs (AMD EPYC).", "Our DFT code, r²SCAN single point with band energies (16 atoms, 72 k-points, bands at 11 k-points): 14 s on 4 vCPUs (AMD EPYC)."]}}